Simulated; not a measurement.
{"formula": "Ti6GaP2", "space_group": "P-62m", "property": "plasma frequency and Fermi velocity", "method": {"name": "r²SCAN", "program": "The DFT code and BoltzTraP2 26.3.1", "known_error": "In our tests on 28 metals, its plasma frequencies missed the measured ones by 13% in the median and were mostly too high, most of all in the magnets Fe and FeSn, at 1.7 and 2.6 times the measured."}, "notes": ["BoltzTraP2 interpolated the bands from 140 irreducible k-points. The sums over the Fermi surface are at 300 K, without spin–orbit coupling. The plasma frequency is Drude's, unscreened. All electrons are taken to have one mean free path λ, which isn't calculated. Correlations that make electrons heavier are left out."], "structure": {"cell": {"a": 6.722, "c": 3.524}, "sites": [["Ti", "3f", 0.4146, 0, 0], ["Ti", "3g", 0.7381, 0, 0.5], ["Ga", "1a", 0, 0, 0], ["P", "2d", "1/3", "2/3", 0.5]], "relaxed_in": "r²SCAN", "starting_structure": "a calculated one from the Open Quantum Materials Database"}, "values": {"plasma_frequency_eV": 2.3, "rms_fermi_velocity_1e5_m_per_s": 3.02, "resistivity_times_mean_free_path_1e-16_ohm_m2": 28.8, "lowest_plasma_frequency_eV": 1.75, "highest_plasma_frequency_eV": 3.12, "resistivity_times_mean_free_path_along_best_axis_1e-16_ohm_m2": 16.1, "resistivity_times_mean_free_path_along_worst_axis_1e-16_ohm_m2": 47.8}, "ground_state": {"method": "r²SCAN", "program": "dft", "energy_above_hull_meV_per_atom": 47, "magnetic_order": "none"}, "notes_on_the_results": {"notes": ["The plasma frequency is 1.75 eV in the ab plane and 3.12 along c, with a root mean square of 2.30. On their own k-mesh, these sums have 0.34 states per eV and atom at the Fermi level.", "The resistivity times λ is 47.8 × 10⁻¹⁶ Ω m² in the ab plane and 16.1 along c, with a harmonic mean of 28.8."]}, "run_times": {"this_property": ["r²SCAN single point with band energies, 2 runs (9 atoms, 396 k-points): 15 s (bands at 140 k-points) and 18 s (bands at 56 k-points) on 4 vCPUs (AMD EPYC).", "r²SCAN single point with band energies (9 atoms, 396 k-points, bands at 320 k-points): 13 s on 16 vCPUs (AMD EPYC).", "BoltzTraP2, band interpolation and Boltzmann transport, 2 runs (9 atoms, 8 bands): 3 s (56 irreducible k-points) and 4 s (140 irreducible k-points) on 4 vCPUs (AMD EPYC).", "Together these used 6.1 vCPU-minutes."]}}